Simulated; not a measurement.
{"formula": "Ca2Si5N8", "space_group": "Cc", "property": "lattice thermal conductivity", "of": {"temperature_K": 600}, "method": {"name": "the phonons' Boltzmann equation with three-phonon, four-phonon and isotope scattering, and wave-like tunnelling between branches, on forces from r²SCAN", "program": "The DFT code, phono3py 4.13 and FourPhonon 1.3, with our own scripts for the force constants", "known_error": "In our test of r²SCAN near 300 K on 44 crystals that are bonded in three dimensions, it lay typically 13% above single crystals' measured values and 50% above polycrystals', and one in ten was off by a factor of 2."}, "notes": ["The crystal is taken as perfectly ordered, and any mixing of its elements on one kind of site, as in a solid solution, would usually lower the conductivity, and greatly if their masses differ widely.", "The conductivity is a mean over directions, for the perfect lattice as it is at 0 K, whether or not that survives to this temperature.", "The force constants were fitted to the forces in 142 randomly displaced supercells, with Born charges found by perturbation theory with r²SCAN.", "The strongest bonds set the cubic forces' share, which says little of a loosely held atom.", "The carriers' medians are weighted by the heat that each mode carries, and that of the free path needn't be the product of the other two. These medians follow whichever modes still carry the heat, so more scattering can raise them.", "Branches are counted from the lowest at each wavevector.", "The phonons' mesh has 210 wavevectors, and a listed mode's share of the heat is that of all its equivalent wavevectors together. The modes nearest Γ also stand for the longer waves that the mesh misses, so their shares, and those of the lowest frequencies, depend on the mesh. The four-phonon rates are sampled at random, so the lifetime and share of a mode that is scattered mostly that way can be far off.", "Tunnelling between branches is in the conductivity, and is left out of the shares of the heat and of the medians.", "The grains' walls are taken to scatter every phonon. The values by axis within one grain have the bulk crystal's tunnelling.", "An element's sites are numbered in the order in which the structure lists them.", "Wavevectors q are in the reciprocal axes of the conventional cell.", "The remaining notes are on the crystal's structure and ground state.", "The gap in r²SCAN is typically 20 to 30% too narrow, by our tests."], "structure": {"cell": {"a": 14.338, "b": 5.599, "c": 9.679, "beta": 111.99}, "sites": [["Ca", "4a", 0, 0.2361, 0], ["Ca", "4a", 0.1093, 0.2464, 0.6957], ["Si", "4a", 0.0571, 0.1941, 0.3511], ["Si", "4a", 0.2538, 0.0034, 0.061], ["Si", "4a", 0.2552, 0.2904, 0.3159], ["Si", "4a", 0.3549, 0.4977, 0.124], ["Si", "4a", 0.3618, 0.208, 0.866], ["N", "4a", 0.1283, 0.0098, 0.4944], ["N", "4a", 0.1306, 0.3437, 0.271], ["N", "4a", 0.2949, 0.258, 0.1677], ["N", "4a", 0.295, 0.017, 0.4138], ["N", "4a", 0.3027, 0.2476, 0.6737], ["N", "4a", 0.3331, 0.4859, 0.9329], ["N", "4a", 0.4803, 0.4968, 0.7155], ["N", "4a", 0.4861, 0.1395, 0.9275]], "relaxed_in": "r²SCAN", "starting_structure": "a calculated one from the Materials Project"}, "values": {"conductivity_W_per_m_K": 3.7, "conductivity_by_axis_W_per_m_K": {"a": 4.0, "b": 2.9, "c": 4.2}, "principal_conductivities_W_per_m_K": [2.9, 3.9, 4.2], "isotopically_pure_conductivity_W_per_m_K": 3.7, "conductivity_in_100_nm_grains_W_per_m_K": 3.1, "conductivity_by_axis_within_one_100_nm_grain_W_per_m_K": {"a": 3.3, "b": 2.6, "c": 3.4}, "frequency_below_which_heat_is_carried_in_100_nm_grains_cm-1": {"50%": 118, "90%": 617}, "percent_of_heat_by_the_lowest_three_branches_in_100_nm_grains": 48, "lattice_thermal_diffusivity_mm2_per_s": 1.3, "isochoric_heat_capacity_MJ_per_m3_K": 2.93, "heat_carriers": {"median_free_path_nm": 17, "median_speed_km_per_s": 4.5, "median_lifetime_ps": 3.8, "percent_of_heat_capacity_that_carries_half_the_heat": 0.34}, "frequency_below_which_heat_is_carried_cm-1": {"50%": 86, "90%": 568}, "percent_of_heat_by_frequency_cm-1": {"0 to 100": 58, "100 to 200": 10, "200 to 300": 6, "300 to 400": 7, "400 to 500": 5, "500 to 600": 4, "600 to 700": 4, "over 700": 5}, "percent_of_heat_by_branch": {"1": 19, "2": 26, "3": 15, "4": 2, "5": 1, "6": 1, "7 to 90": 36}, "modes_that_carry_the_most_heat": [{"branch": 3, "at": "q = (1/3, 0, −1/5)", "equivalent_wavevectors": 2, "frequency_cm-1": 88, "speed_km_per_s": 9.2, "lifetime_ps": 6.6, "percent_of_heat": 4.3}, {"branch": 1, "at": "q = (1/3, 0, −1/5)", "equivalent_wavevectors": 2, "frequency_cm-1": 48, "speed_km_per_s": 5.3, "lifetime_ps": 19, "percent_of_heat": 4.3}, {"branch": 3, "at": "q = (0, 0, 1/5)", "equivalent_wavevectors": 2, "frequency_cm-1": 68, "speed_km_per_s": 8.1, "lifetime_ps": 8.5, "percent_of_heat": 3.9}, {"branch": 2, "at": "q = (0, 0, 1/5)", "equivalent_wavevectors": 2, "frequency_cm-1": 43, "speed_km_per_s": 5.8, "lifetime_ps": 16, "percent_of_heat": 3.8}, {"branch": 2, "at": "q = (1/3, 0, 0)", "equivalent_wavevectors": 2, "frequency_cm-1": 44, "speed_km_per_s": 5.0, "lifetime_ps": 18, "percent_of_heat": 3.7}, {"branch": 2, "at": "q = (0, 1/7, 1/5)", "equivalent_wavevectors": 4, "frequency_cm-1": 62, "speed_km_per_s": 5.0, "lifetime_ps": 8.8, "percent_of_heat": 3.1}, {"branch": 2, "at": "q = (0, 1/7, 0)", "equivalent_wavevectors": 2, "frequency_cm-1": 49, "speed_km_per_s": 5.2, "lifetime_ps": 12, "percent_of_heat": 2.9}, {"branch": 3, "at": "q = (1/3, 0, 0)", "equivalent_wavevectors": 2, "frequency_cm-1": 85, "speed_km_per_s": 9.4, "lifetime_ps": 4.1, "percent_of_heat": 2.8}], "heat_capacity_weighted_anharmonic_linewidth_percent_of_frequency": 2.6, "cubic_forces_at_classical_thermal_displacements_percent_of_harmonic": 17, "four_phonon_percent_of_heat_carrying_phonons_scattering": 19, "tunnelling_percent_of_conductivity": 32}, "ground_state": {"method": "r²SCAN", "program": "dft", "energy_above_hull_meV_per_atom": 0, "magnetic_order": "none"}, "notes_on_the_results": {"notes": ["The direction of the lowest principal value lies along b.", "The conductivity would be 18% higher without four-phonon scattering, and unchanged in the relaxation-time approximation.", "Our own correction for the longest sound waves, which phono3py's mesh samples poorly, gives 13% of the conductivity.", "Tunnelling isn't calculated again for the mean values without four-phonon scattering, with one isotope of each element and in grains, but is held at 1.2 W/(m K).", "By the fitted force constants, the lowest optical mode at Γ is 101 cm⁻¹, with 44% of its kinetic energy on Ca (31% on Ca1 and 12% on Ca2), 37% on N and 19% on Si; and the lowest mode of the waves that double the cell, at the zone-boundary point q = (1, 0, 0), is 81 cm⁻¹, with 46% of its kinetic energy on Si (13% on Si2 and 11% on Si5) and 44% on N (12% on N4 and 11% on N3).", "A separate calculation of its harmonic spectrum, by frozen waves, found no imaginary mode at its own wavevectors."]}, "run_times": {"this_property": ["Drawing of randomly displaced supercells: 6 s on 4 vCPUs (AMD EPYC).", "r²SCAN single point, 146 runs: from 8 s (90 atoms, 4 k-points) to 41 s (150 atoms, 6 k-points) on 16 vCPUs, summing to 43 min.", "r²SCAN DFPT permittivity and Born charges with their ground state (30 atoms, 30 k-points, further k-points of its own for the field's response): 28 s on 16 vCPUs (AMD EPYC).", "phono3py and FourPhonon, phonon Boltzmann transport with three-phonon scattering and randomly sampled four-phonon processes, after a fit of force constants to given forces (30 atoms, 210 three-phonon q-points): 47 min on 32 vCPUs (AMD EPYC).", "Together these used 37 vCPU-hours."]}}